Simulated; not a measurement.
{"material": "amorphous SiO₂/largely crystalline HfO₂ with an oxide layer of 50% Ca and 50% Dy", "family": "dipole layers between amorphous silica and largely crystalline hafnia", "design": {"dopant": "Ca", "codopant": "Dy", "share": 50}, "added_cations_1e14_per_cm2": {"Ca": 3.63, "Dy": 3.63}, "method": "Learned potentials made this structure. NEP89 quenched the two films, and PET-MAD relaxed them, and then, with every mass set to 25 u, melted the middle of the stack at 5000 K, held it at 3200 K for 4.5 ps, cooled it to 1400 K in 9 ps and then to 100 K, and relaxed it. r²SCAN in our DFT code at 500 eV (PAW, Γ point, dipole correction) then relaxed it for up to 12 steps, towards 0.12 eV/Å. Atoms tagged 0 stayed where the potentials put them, and those tagged 2 moved as one body. The undoped stacks' and crystalline oxides' values were calculated beforehand in our DFT code, with the same PAW files. A threshold shift is the vacuum step of a blank, which is the same stack with a layer of HfO₂, less this stack's. The learned potential is poor for open 4f shells, so it melted Y in place of Dy, and only the DFT relaxation tells the two apart. There Dy is trivalent, with its 4f electrons held in the core, so their levels are left out of the gap.", "check_against_measurements": "This method missed its check: for six elements, differences between mean shifts were 0.32 V off, where 0.25 was allowed and predicting no change gives 0.44. That supports a large change's direction, and not its size. The other quantities are unchecked. No measured shift was compared for Ca. Measured with Dy alone, in other stacks: about −0.25 V from a 1 nm cap, of which an unknown share reached the interface (Van Elshocht et al., Journal of Vacuum Science and Technology B 27, 209, 2009).", "limits": "There is no silicon channel, gate metal or fixed charge, and the layer was put at the interface by hand. The potentials have no explicit long-range electrostatics. PET-MAD's energies favour large dipoles more than r²SCAN's do, so it probably exaggerates differences between layers. The slab's free faces can set its gap. The melt's height is fixed by an assumed volume for each oxide, which the added thickness mostly repeats.", "note": "This is one small glass. Its step scatters from glass to glass by 0.6 to 1.2 V, depending on the layer, so only the mean of many is a prediction. A state's shares are as our DFT code divides it among the atoms, and another division would give other shares.", "caution": "Some of these results are doubtful; see the notes after them.", "zero_of_the_shifts": "The blank only adds HfO₂ to HfO₂, which should shift nothing, yet its vacuum step lies 0.26 ± 0.05 V from that of the stack with no layer, for an unknown cause. So the zero of these shifts is unsure by about that much, and those from the blank were mostly more negative than the measured ones.", "threshold_shift_of_all_cells_V": {"mean": -0.68, "standard_error": 0.082, "cells": 128, "mean_from_the_stack_with_no_layer": -0.415}, "r2SCAN": {"vacuum_step_hafnia_less_silica_eV": -0.082, "slab_gap_eV": 4.005, "highest_filled_state_shares": {"Si": 0.0, "O": 0.95, "Hf": 0.04, "Dy": 0.0, "Ca": 0.0}, "lowest_empty_state_shares": {"Si": 0.13, "O": 0.65, "Hf": 0.06, "Dy": 0.05, "Ca": 0.11}, "threshold_shift_V": -1.291, "largest_force_left_eV_per_angstrom": 0.081, "dopants": {"Ca": {"effective_coordination_number": 4.5, "oxygen_bond_angstrom": 2.347, "share_of_its_oxygens_on_Si": 0.47, "share_of_its_oxygens_on_Hf": 0.53}, "Dy": {"effective_coordination_number": 4.67, "oxygen_bond_angstrom": 2.233, "share_of_its_oxygens_on_Si": 0.33, "share_of_its_oxygens_on_Hf": 0.67}}, "Si_O_Si_bridges": 43, "oxygens_on_one_Si": 10, "O_O_bonds": 0}, "structure_from_the_learned_potentials": {"cell_angstrom": [10.5, 10.5, 29.0], "elements": "Si Si Si O Si O Si O O O O Si Si Si Si O O Si O Si Si O O Si O Si O O Si O O Si O Si O Si Si O Si Si Si O O O O O O O O Si O O O O Si O O O O O O O O O O O O O O O O O O Hf Hf O O O O O O O O O Hf O O O O O O O O Hf O O O Hf O Hf O O Hf O Hf Hf Hf O O O Hf O O Hf Hf O O Hf O O Hf Hf O O O Hf Hf O O Hf Hf O Hf O O O O Hf Hf O O Hf O O Dy Ca O Ca O O Dy Ca O O Ca O Dy Dy O O O O", "tags": "101111000111011101011101101001101000010001110000010101001001000001010111211112112111222122212111221211221122222222112222112121111211212112121221111111111111111111", "positions_angstrom": [[3.055, 5.104, 10.958], [4.583, 10.281, 6.202], [5.898, 8.347, 10.684], [0.232, 9.348, 13.478], [6.493, 6.668, 13.206], [8.999, 0.778, 9.847], [7.96, 3.932, 8.588], [3.571, 0.845, 5.444], [2.392, 4.998, 7.706], [2.412, 9.843, 11.961], [5.85, 7.06, 9.694], [8.538, 5.133, 11.306], [2.43, 1.911, 5.961], [3.546, 10.49, 11.019], [4.998, 2.664, 10.809], [2.768, 0.545, 9.708], [4.439, 0.126, 7.805], [1.837, 9.585, 13.432], [9.932, 1.533, 7.46], [1.172, 1.786, 14.404], [8.663, 9.858, 10.681], [3.01, 5.946, 12.322], [4.771, 2.489, 8.982], [9.552, 10.482, 13.537], [4.329, 4.122, 10.919], [3.667, 1.329, 8.606], [3.168, 6.181, 9.742], [2.744, 3.464, 5.533], [8.448, 7.494, 6.759], [7.631, 7.23, 14.18], [4.646, 9.38, 10.615], [3.612, 7.319, 6.489], [6.23, 2.675, 11.827], [7.721, 10.218, 6.02], [0.664, 5.128, 5.84], [2.115, 6.365, 8.537], [6.062, 6.389, 8.227], [8.672, 10.362, 12.2], [2.249, 4.91, 6.081], [8.604, 1.15, 8.314], [9.87, 1.815, 5.856], [2.142, 0.452, 14.322], [5.943, 7.792, 12.184], [7.234, 9.23, 10.322], [9.361, 3.34, 5.519], [0.924, 1.578, 5.392], [7.606, 2.42, 8.129], [9.434, 7.773, 8.036], [8.337, 8.736, 5.718], [9.856, 7.398, 9.536], [4.711, 6.505, 7.367], [1.971, 3.136, 14.075], [7.852, 10.403, 7.633], [8.723, 10.457, 14.883], [9.651, 4.77, 6.262], [9.295, 4.494, 7.835], [0.733, 6.607, 9.347], [6.132, 10.405, 5.675], [3.072, 6.178, 5.433], [8.369, 3.919, 10.176], [4.128, 8.732, 5.903], [7.008, 7.414, 7.452], [8.808, 6.131, 5.928], [6.715, 4.896, 8.217], [2.352, 7.602, 7.498], [7.303, 5.491, 12.283], [8.712, 0.802, 5.277], [1.694, 4.16, 11.016], [2.51, 1.845, 7.588], [9.863, 8.814, 10.351], [8.868, 6.436, 10.392], [10.434, 1.44, 13.314], [8.68, 1.676, 23.65], [0.524, 8.909, 18.294], [8.347, 10.093, 19.516], [2.346, 4.857, 19.794], [9.982, 7.626, 16.894], [8.65, 3.427, 21.695], [4.877, 4.167, 16.064], [0.575, 1.962, 15.872], [0.995, 8.662, 23.723], [4.772, 8.571, 20.066], [4.783, 5.352, 20.136], [8.678, 5.279, 16.496], [4.804, 5.164, 22.18], [8.683, 8.669, 23.659], [8.647, 10.416, 21.703], [8.399, 2.978, 17.859], [5.924, 3.418, 21.883], [3.434, 1.669, 23.662], [8.653, 6.927, 21.694], [4.491, 1.595, 20.135], [0.68, 6.921, 21.894], [2.82, 6.8, 19.579], [2.207, 9.064, 19.438], [10.066, 4.939, 20.05], [3.436, 8.66, 23.65], [7.394, 6.918, 23.276], [4.966, 8.333, 15.698], [10.06, 5.173, 22.181], [7.76, 5.304, 18.95], [0.152, 6.446, 14.259], [7.388, 3.422, 23.276], [3.401, 6.898, 21.702], [9.692, 5.776, 18.148], [3.834, 10.225, 19.521], [10.06, 8.668, 22.192], [3.394, 10.421, 21.705], [3.395, 3.409, 21.696], [3.434, 5.156, 23.656], [10.06, 1.67, 22.188], [0.993, 1.671, 23.718], [0.99, 5.17, 23.714], [7.391, 10.42, 23.284], [4.565, 6.317, 15.928], [2.484, 5.922, 15.699], [0.672, 3.42, 21.897], [2.145, 10.416, 23.293], [6.244, 8.666, 23.707], [0.673, 10.418, 21.91], [7.824, 3.098, 19.718], [1.182, 7.42, 15.612], [6.239, 5.169, 23.705], [3.96, 6.731, 17.99], [8.68, 5.177, 23.646], [6.908, 4.293, 17.018], [3.794, 9.908, 15.808], [7.314, 8.691, 18.607], [7.265, 1.249, 19.736], [2.143, 6.912, 23.286], [4.072, 3.48, 19.551], [4.171, 10.432, 17.63], [4.803, 1.67, 22.185], [9.914, 8.865, 20.027], [6.241, 1.675, 23.709], [1.777, 9.154, 16.637], [6.32, 6.292, 16.942], [4.812, 8.664, 22.183], [0.841, 3.464, 19.472], [5.919, 10.419, 21.899], [4.771, 0.919, 14.954], [2.144, 3.416, 23.284], [5.926, 6.914, 21.885], [2.547, 2.673, 18.517], [9.033, 1.552, 16.424], [8.743, 5.267, 14.363], [4.138, 1.408, 11.545], [7.594, 8.231, 16.184], [0.438, 4.266, 17.69], [2.527, 8.428, 14.275], [1.368, 5.068, 13.171], [0.007, 2.747, 11.008], [9.514, 10.41, 17.883], [7.396, 3.078, 15.319], [2.31, 3.686, 16.484], [9.989, 2.009, 20.034], [6.134, 6.888, 19.13], [5.552, 2.758, 14.223], [5.386, 5.868, 14.059], [1.01, 6.915, 18.647], [5.929, 3.462, 18.669], [9.712, 4.525, 12.252]]}, "structure_after_r2SCAN": {"cell_angstrom": [10.5, 10.5, 29.0], "elements": "Si Si Si O Si O Si O O O O Si Si Si Si O O Si O Si Si O O Si O Si O O Si O O Si O Si O Si Si O Si Si Si O O O O O O O O Si O O O O Si O O O O O O O O O O O O O O O O O O Hf Hf O O O O O O O O O Hf O O O O O O O O Hf O O O Hf O Hf O O Hf O Hf Hf Hf O O O Hf O O Hf Hf O O Hf O O Hf Hf O O O Hf Hf O O Hf Hf O Hf O O O O Hf Hf O O Hf O O Dy Ca O Ca O O Dy Ca O O Ca O Dy Dy O O O O", "tags": "101111000111011101011101101001101000010001110000010101001001000001010111211112112111222122212111221211221122222222112222112121111211212112121221111111111111111111", "positions_angstrom": [[3.157, 5.158, 10.946], [4.583, 10.281, 6.202], [5.964, 8.369, 10.639], [0.293, 9.307, 13.276], [6.611, 6.714, 13.137], [9.021, 0.781, 9.832], [7.96, 3.932, 8.588], [3.571, 0.845, 5.444], [2.392, 4.998, 7.706], [2.565, 9.72, 11.945], [5.865, 7.054, 9.691], [8.62, 5.161, 11.266], [2.43, 1.911, 5.961], [3.611, 10.48, 10.997], [5.026, 2.67, 10.781], [2.782, 0.534, 9.71], [4.439, 0.126, 7.805], [1.898, 9.457, 13.382], [9.932, 1.533, 7.46], [1.304, 1.734, 14.274], [8.708, 9.862, 10.651], [3.168, 6.032, 12.286], [4.771, 2.489, 8.982], [9.643, 10.443, 13.451], [4.418, 4.157, 10.878], [3.667, 1.329, 8.606], [3.202, 6.214, 9.71], [2.744, 3.464, 5.533], [8.448, 7.494, 6.759], [7.759, 7.284, 14.095], [4.746, 9.431, 10.528], [3.612, 7.319, 6.489], [6.29, 2.648, 11.752], [7.721, 10.218, 6.02], [0.664, 5.128, 5.84], [2.115, 6.365, 8.537], [6.062, 6.389, 8.227], [8.672, 10.346, 12.175], [2.249, 4.91, 6.081], [8.604, 1.15, 8.314], [9.87, 1.815, 5.856], [2.208, 0.359, 14.227], [6.038, 7.856, 12.149], [7.31, 9.208, 10.233], [9.361, 3.34, 5.519], [0.924, 1.578, 5.392], [7.606, 2.42, 8.129], [9.434, 7.773, 8.036], [8.337, 8.736, 5.718], [9.886, 7.427, 9.527], [4.711, 6.505, 7.367], [2.098, 3.068, 13.891], [7.852, 10.403, 7.633], [8.879, 10.415, 14.838], [9.651, 4.77, 6.262], [9.295, 4.494, 7.835], [0.744, 6.604, 9.347], [6.132, 10.405, 5.675], [3.072, 6.178, 5.433], [8.411, 3.937, 10.164], [4.128, 8.732, 5.903], [7.008, 7.414, 7.452], [8.808, 6.131, 5.928], [6.715, 4.896, 8.217], [2.352, 7.602, 7.498], [7.384, 5.514, 12.23], [8.712, 0.802, 5.277], [1.805, 4.23, 11.046], [2.51, 1.845, 7.588], [9.937, 8.844, 10.33], [8.881, 6.473, 10.35], [10.527, 1.402, 13.224], [8.873, 1.633, 23.51], [0.637, 8.919, 18.191], [8.5, 10.089, 19.419], [2.517, 4.843, 19.647], [9.993, 7.646, 16.894], [8.843, 3.384, 21.556], [5.077, 4.112, 15.937], [0.754, 1.949, 15.756], [1.189, 8.619, 23.584], [4.906, 8.509, 19.912], [4.951, 5.329, 19.989], [8.842, 5.172, 16.387], [4.998, 5.121, 22.04], [8.877, 8.625, 23.52], [8.84, 10.372, 21.564], [8.541, 2.943, 17.774], [6.118, 3.375, 21.744], [3.628, 1.626, 23.522], [8.846, 6.883, 21.555], [4.652, 1.542, 19.991], [0.873, 6.878, 21.755], [3.033, 6.769, 19.421], [2.339, 8.955, 19.346], [10.264, 4.945, 19.898], [3.629, 8.616, 23.51], [7.587, 6.874, 23.136], [5.041, 8.318, 15.592], [10.253, 5.129, 22.042], [7.922, 5.276, 18.83], [0.316, 6.448, 14.397], [7.582, 3.379, 23.136], [3.594, 6.855, 21.562], [9.836, 5.734, 18.003], [3.954, 10.165, 19.414], [10.253, 8.624, 22.053], [3.588, 10.378, 21.566], [3.589, 3.366, 21.556], [3.627, 5.112, 23.516], [10.254, 1.627, 22.048], [1.187, 1.627, 23.579], [1.184, 5.127, 23.574], [7.585, 10.376, 23.144], [4.751, 6.292, 15.82], [2.703, 5.773, 15.511], [0.866, 3.377, 21.758], [2.338, 10.373, 23.154], [6.438, 8.622, 23.568], [0.867, 10.374, 21.77], [7.96, 3.091, 19.623], [1.387, 7.287, 15.807], [6.432, 5.126, 23.566], [4.169, 6.691, 17.843], [8.874, 5.133, 23.507], [7.054, 4.232, 16.904], [3.87, 9.883, 15.702], [7.438, 8.72, 18.508], [7.44, 1.241, 19.68], [2.337, 6.869, 23.147], [4.232, 3.434, 19.435], [4.23, 10.419, 17.519], [4.997, 1.626, 22.046], [10.057, 8.782, 19.891], [6.435, 1.632, 23.569], [1.872, 9.175, 16.545], [6.516, 6.262, 16.809], [5.005, 8.62, 22.044], [1.007, 3.439, 19.335], [6.113, 10.376, 21.76], [4.831, 0.912, 14.862], [2.337, 3.373, 23.145], [6.119, 6.871, 21.746], [2.709, 2.634, 18.398], [9.215, 1.568, 16.321], [8.89, 5.351, 14.278], [4.154, 1.422, 11.518], [7.798, 8.305, 16.107], [0.602, 4.218, 17.548], [2.548, 8.318, 14.272], [1.598, 5.148, 13.272], [0.155, 2.82, 11.083], [9.663, 10.423, 17.788], [7.548, 2.971, 15.241], [2.497, 3.594, 16.367], [10.203, 1.961, 19.905], [6.313, 6.856, 18.993], [5.702, 2.705, 14.146], [5.521, 5.884, 13.961], [1.355, 6.872, 18.122], [6.089, 3.43, 18.564], [9.831, 4.625, 12.206]]}, "notes_on_the_results": {"known_limit": "Where our DFT code holds a lanthanide's 4f shell in the core, it uses pslibrary's PAW files with an added f projector. That projector was set by agreement with VASP, so a repeat in VASP isn't wholly independent. "}, "run_times": ["melt and quench of 2 cells with the learned potential PET-MAD, 64 runs (162 atoms): 2,986 to 5,353 s each on 4 vCPUs (AMD EPYC, Intel Xeon).", "r²SCAN relaxation in our DFT code, 128 runs (162 atoms): 137 to 1,012 s each on 16 vCPUs (AMD EPYC, Intel Xeon).", "HSE06 single point in our DFT code, 4 runs (162 atoms): 480 to 729 s each on 16 vCPUs (AMD EPYC)."]}